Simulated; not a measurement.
{"formula": "Na3CuTi2S6", "space_group": "C2/m", "property": "refractive index and optical absorption", "method": {"name": "r²SCAN by independent particles, moved to HSE06's gap, without excitons, local fields, phonons or spin–orbit coupling", "program": "dft", "known_error": "In our tests on 54 crystals with direct gaps over 1.2 eV, it missed the refractive index measured below the gap by 3% on average, while Abbe numbers were about a quarter too high, and absorption near the edge was often only half the measured."}, "notes": ["The onsets share the error of HSE06's gap. In our tests on nine compounds of Cu with an early transition metal, HSE06 was usually too wide, by 0.3 eV on average, and in two such oxides of Ag it was within 0.25.", "Coordinates of k are in the reciprocal axes of the conventional cell.", "The remaining notes are on the crystal's structure and ground state.", "r²SCAN puts Cu's and Ag's filled d levels too high, so such a compound's gap is typically 0.6 to 1.1 eV too narrow, and can close."], "caution": "Some of these results are doubtful; see the notes after them.", "values": {"refractive_index_at_long_wavelengths": 3.24, "electronic_permittivity": 10.5, "refractive_index_at_589_nm": 2.64, "refractive_index_at_589_nm_by_polarisation": {"along b": 2.57, "nearly perpendicular to the ab plane": 2.56, "at 8° from a": 2.79}, "birefringence_at_long_wavelengths": 0.981, "birefringence_at_589_nm": 0.234, "abbe_number": null, "onset_of_direct_absorption_at_1_per_μm_eV": 1.21, "onset_above_band_gap_eV": 0.06, "onset_of_direct_absorption_at_10_per_μm_eV": 1.27, "direct_absorption_at_589_nm_per_μm": 15, "efficiency_of_an_ideal_solar_cell_0.5_μm_thick_by_direct_absorption_percent": 31.5}, "structure": {"cell": {"a": 6.251, "b": 10.856, "c": 6.805, "beta": 107.82}, "sites": [["Na", "2a", 0, 0, 0], ["Na", "4g", 0, 0.3384, 0], ["Cu", "2d", 0, 0.5, 0.5], ["Ti", "4h", 0, 0.168, 0.5], ["S", "4i", 0.2247, 0, 0.7063], ["S", "8j", 0.2424, 0.3271, 0.7086]], "relaxed_in": "r²SCAN", "starting_structure": "a calculated one from the Alexandria database"}, "ground_state": {"method": "r²SCAN", "program": "dft", "energy_above_hull_meV_per_atom": 57, "magnetic_order": "none"}, "notes_on_the_results": {"notes": ["Every transition is moved up by 0.66 eV, which makes the least direct gap 1.15 eV, as in HSE06. That is also its band gap.", "The transition across r²SCAN's least direct gap, at the zone-boundary point k = (0, 1, 0), is forbidden or nearly so: its Kane energy 2|p|²/m is under 0.01 eV. The first transition at that point whose mean Kane energy is 1 eV or more lies 2.38 eV higher.", "Some polarisation reaches 1 per μm at 1.20 eV, and at 1.34 eV all of them do, a spread of 0.14 eV. The first polarisation lies at 3° from a and the last perpendicular to the ab plane, 89° apart.", "Up to 8 eV, the mean ε₂, smoothed by 0.1 eV, has peaks of 16 at 1.5 eV, 5.6 at 2.5 eV, 8.8 at 3.6 eV and 6.9 at 4.6 eV.", "Light of 589 nm lies above the direct gap, so the index there is the real part of a complex one, which we haven't tested and which can change fast with the wavelength. The mean index rises by 0.1745 from 656 to 486 nm, for an Abbe number of 9.4, which doesn't count, since the crystal absorbs at or near those wavelengths.", "Sunlight (AM1.5G) offers 42.3 mA/cm² above the band gap of 1.15 eV, of which a film 500 nm thick on a mirror, with no reflection at its front, absorbs 39.9. With only the radiative loss of a perfect absorber with that gap, a film's efficiency would be 31.5%. That is as uncertain as the absorption near the edge.", "The shift exceeds the gap that it corrects, so the strength of the absorption near the edge is uncertain."]}, "run_times": {"this_property": ["HSE06 single point with band energies (12 atoms, 80 k-points, bands at 7 k-points): 53 s on 16 vCPUs (Intel Xeon).", "r²SCAN single point with independent-particle optics (12 atoms, 180 k-points, 107 bands, k·p interpolation between the k-points): 1.9 min on 4 vCPUs (Intel Xeon).", "r²SCAN single point with independent-particle optics (12 atoms, 180 k-points, 1 k-point for the optics, 25 empty bands): 43 s on 4 vCPUs (Intel Xeon).", "Together these used 24 vCPU-minutes."]}}